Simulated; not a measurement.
{"formula": "InHfSbO6", "space_group": "P-31c", "property": "band gap under pressure", "method": {"name": "r²SCAN, from cells of slightly less and more volume with the shape and atoms relaxed, at 0 K", "program": "dft", "known_error": "In our tests of r²SCAN on nine mostly stiff crystals without moments, the gap's dE/d ln V was on average 1.0 eV from the measured one and its dE/dP 7 meV per GPa, though a soft crystal's error per GPa can be many times that."}, "notes": ["The slopes leave out spin–orbit coupling, which can change them.", "The remaining notes are on the crystal's structure and ground state.", "The gap in r²SCAN is typically 20 to 30% too narrow, by our tests."], "structure": {"cell": {"a": 5.314, "c": 9.111}, "sites": [["In", "2b", 0, 0, 0], ["Hf", "2c", "1/3", "2/3", 0.25], ["Sb", "2d", "2/3", "1/3", 0.25], ["O", "12i", 0.0134, 0.3552, 0.6325]], "relaxed_in": "r²SCAN", "starting_structure": "a calculated one from the Alexandria database"}, "values": {"gap_slope_with_pressure_meV_per_GPa": 50.5, "gap_slope_with_log_volume_eV": -8.17, "least_direct_gap_slope_with_log_volume_eV": -7.42, "hydrostatic_bulk_modulus_GPa": 162}, "ground_state": {"method": "r²SCAN", "program": "dft", "energy_above_hull_meV_per_atom": 107, "band_gap_eV": 2.91, "band_gap_with_spin_orbit_eV": 2.92, "magnetic_order": "none"}, "notes_on_the_results": {"notes": ["With 2% less and more volume (steps of 0.02 in ln V), and the shape and atoms relaxed, the pressure changes by +3.39 and −3.08 GPa, which is a bulk modulus of 162 GPa. Each 1% of volume changes a by 0.20% and c by 0.61%.", "The r²SCAN gap changes by +163 meV when squeezed and by −163 meV when stretched, so dE/d ln V is −8.17 eV and dE/dP is 50.5 meV per GPa.", "The least direct gap changes by +148 meV when squeezed and by −148 meV when stretched, so its dE/d ln V is −7.42 eV and its dE/dP is 45.8 meV per GPa."]}, "run_times": {"this_property": ["r²SCAN relaxation in a fixed cell, 5 runs (18 atoms, 196 k-points): from 7 s (1 step) to 12 s (4 steps) on 16 vCPUs (AMD EPYC), summing to 45 s.", "r²SCAN single point with band energies, 3 runs (18 atoms, 48 k-points): from 9 s (bands at 20 k-points) to 10 s (bands at 26 k-points) on 4 vCPUs (AMD EPYC), summing to 29 s.", "Together these used 14 vCPU-minutes."]}}